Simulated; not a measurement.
{"formula": "Rb2SrNp2O7", "space_group": "I4/mmm", "property": "relaxed structure and formation energy", "method": {"name": "r²SCAN+U (U = 1 eV on Np)", "program": "dft", "known_error": "On 18 oxides and halides of Np and Pu in our tests, each left out of the fit of its elements' energies, it missed measured formation enthalpies by 0.04 eV per atom on average, but, partly against estimated enthalpies, it put some halides 0.05 to 0.27 too low."}, "notes": ["A learned potential took the relaxation's first steps, and DFT finished it. No distortion of lower symmetry was looked for, except any that an order of spins or orbitals brings, so the crystal may be unstable against one.", "The values with spin–orbit coupling rest on a further run, with no atom moved and the spins started along c. All the others leave it out.", "The hull is built from a list of measured and predicted phases of these elements, in the same method. Most of those were relaxed by a learned potential and then loosely by DFT, which in a few left the potential's cell as it was.", "The energies of the metals with a U, and of O₂, F₂ and Cl₂, each have a shift that is fitted to measured formation enthalpies.", "A label such as O1 counts that element's sites, in the structure's order.", "The formation energy is relative to bcc Rb, fcc Sr (ferromagnetic in r²SCAN, unlike the real metal; the moments lower that metal by about 8 meV per Sr atom), Np's fitted energy and O₂'s fitted energy.", "Our list of phases has no other structure of this formula, so none was compared.", "The moments on neptunium are the spins alone, without the orbital moment, which opposes the spin and is usually as large or larger. The real moments on neptunium, and their order, may be quite different, or they may vanish.", "Neptunium has no stable isotope, so this crystal is radioactive.", "The formation energy isn't corrected for spin–orbit coupling.", "In our tests on NpO₂ and PuO₂, the gap in r²SCAN+U was 0.9 to 1.4 eV too narrow (against the measured gaps in McCleskey et al., J. Appl. Phys. 113, 013515, 2013).", "With spin–orbit coupling a gap in r²SCAN+U is usually too narrow, so it needn't be nearer the real one than the gap without.", "r²SCAN+U can choose the wrong magnetic order, or give one to a crystal that really has none."], "caution": "Some of these results are doubtful; see the notes after them.", "structure": {"cell": {"a": 4.358, "c": 22.373}, "sites": [["Rb", "4e", 0, 0, 0.1904], ["Sr", "2a", 0, 0, 0], ["Np", "4e", 0, 0, 0.4057], ["O", "2b", 0, 0, 0.5], ["O", "4e", 0, 0, 0.3178], ["O", "8g", 0, 0.5, 0.0826]], "relaxed_in": "r²SCAN+U (U = 1 eV on Np)", "before_relaxation": {"source": "a calculated one from the Alexandria database", "space_group": "I4/mmm", "cell": {"a": 4.349, "c": 22.807}, "sites": [["Rb", "4e", 0, 0, 0.1917], ["Sr", "2a", 0, 0, 0], ["Np", "4e", 0, 0, 0.4065], ["O", "2b", 0, 0, 0.5], ["O", "4e", 0, 0, 0.3193], ["O", "8g", 0, 0.5, 0.083]]}}, "values": {"formation_energy_eV_per_atom": -2.946, "energy_above_hull_meV_per_atom": 41, "band_gap_eV": 1.33, "gap_is_direct": false, "least_direct_gap_eV": 1.6, "density_g_per_cm3": 6.6, "volume_Å3_per_atom": 17.71, "magnetic_order": "antiferromagnetic", "kind_of_order_is_decided_in_this_method": true, "net_moment_μB_per_formula_unit": 0.0, "band_gap_with_spin_orbit_eV": 1.03, "dimensions_of_bonding": 3, "is_polar": false, "nearest_neighbours_Å": {"Np–O": 1.97, "Rb–O": 2.85, "Sr–O": 2.86}, "neighbours": {"Rb": "9 O (1 at 2.85, 4 at 3.09 and 4 at 3.25 Å)", "Sr": "12 O (8 at 2.86 and 4 at 3.08 Å) [SrO₁₂ cuboctahedron]", "Np": "6 O (1 at 1.97, 1 at 2.11 and 4 at 2.19 Å) [NpO₆ octahedron, uneven bonds, angles 83 to 97°]", "O1": "2 Np at 2.11 Å (180° apart) and 4 Sr at 3.08 Å", "O2": "1 Np at 1.97 Å and 5 Rb (1 at 2.85 and 4 at 3.09 Å)", "O3": "2 Np at 2.19 Å (166° apart), 2 Sr at 2.86 Å and 2 Rb at 3.25 Å"}, "shortest_distances_of_other_pairs_Å": {"Sr–Np": 3.74, "Rb–Np": 3.76}, "lowest_mixture_of_other_formulas": [{"formula": "Rb2NpO4", "space_group": "I4/mmm", "share_of_atoms": 0.583, "formation_energy_eV_per_atom": -2.655, "structure_is_from": "the Materials Project"}, {"formula": "Sr2NpO4", "space_group": "Pbam", "share_of_atoms": 0.292, "formation_energy_eV_per_atom": -3.36, "structure_is_from": "OQMD"}, {"formula": "NpO2", "space_group": "Fm-3m", "share_of_atoms": 0.125, "formation_energy_eV_per_atom": -3.662, "structure_is_from": "the Materials Project"}], "energy_above_that_mixture_meV_per_atom": 41}, "notes_on_the_results": {"notes": ["Through its 12 O, Sr shares faces with 4 Sr and 8 Np, and corners with 4 Sr. Through its 6 O, Np shares faces with 4 Sr, and corners with 5 Np (Np–O–Np 166 to 180°). That count leaves out Rb.", "An order of the f orbitals strains the crystal by up to 0.3% and shifts atoms by up to 0.05 Å, which is averaged out in the structure that is given.", "Occupations of the f shells' natural orbitals, out of 1 for each spin, with U = 1 eV on Np: Np, majority 0.99 × 2, 0.39, 0.22, 0.18, 0.10 × 2 and minority 0.22, 0.15 × 2, 0.09, 0.08, 0.05, 0.00. These 5f orbitals are found without spin–orbit coupling, which would mix them, so the real states are combinations of them.", "The electrons with a U may settle in several states, and this is the lowest that a search found in this cell. The orbitals with a U have less symmetry than the starting structure, and the atoms were free to follow.", "The band gap is indirect, from Γ to the zone-boundary point k = (0.5, 0.5, 0). The least direct gap lies at the zone-boundary point k = (0, 0, 1). Here k is in the reciprocal axes of the conventional cell."]}, "run_times": {"relaxation_and_ground_state": ["The learned potential PET-OMat, first guess at the structure, which DFT may not use (12 atoms): 10 s on 4 vCPUs (AMD EPYC).", "r²SCAN+U single point, 13 runs (12 atoms): from 28 s (49 k-points, light settings) to 2.4 min (49 k-points, spin-polarised) on 4 vCPUs (Intel Xeon), summing to 17 min.", "r²SCAN+U single point, 11 runs (spin-polarised): from 18 s (12 atoms, 49 k-points) to 81 s (24 atoms, 30 k-points, light settings) on 16 vCPUs (Intel Xeon), summing to 8.4 min.", "r²SCAN+U search for the lowest filling of the orbitals, 3 runs (12 atoms, spin-polarised, light settings): from 41 s (20 k-points) to 2.4 min (25 k-points) on 4 vCPUs (Intel Xeon), summing to 3.9 min.", "r²SCAN+U relaxation (12 atoms, 49 k-points, spin-polarised, 7 steps): 6.4 min on 4 vCPUs (Intel Xeon).", "r²SCAN+U relaxation, 4 runs (12 atoms, spin-polarised): from 1.9 min (49 k-points, 6 steps) to 7.2 min (200 k-points, 4 steps) on 16 vCPUs (Intel Xeon), summing to 14 min.", "r²SCAN+U single point with band energies, 2 runs (12 atoms, 200 k-points, spin-polarised): 1.9 min (bands at 43 k-points) and 1.9 min (bands at 146 k-points) on 16 vCPUs (Intel Xeon).", "r²SCAN+U single point with band energies (12 atoms, 25 k-points, bands at 13 k-points, spin-polarised): 76 s on 4 vCPUs (Intel Xeon).", "r²SCAN+U+SOC single point with band energies, 2 runs (12 atoms, 25 k-points): 1.9 min (bands at 13 k-points) and 9.9 min (with a search for the band edges over many further k-points) on 16 vCPUs (Intel Xeon).", "Together these used 12 vCPU-hours."]}}